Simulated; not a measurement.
{"formula": "LiRhF6", "space_group": "R-3", "property": "lattice thermal conductivity", "of": {"temperature_K": 300}, "method": {"name": "the phonons' Boltzmann equation with three-phonon, four-phonon and isotope scattering but none by spins, and wave-like tunnelling between branches, on forces from r²SCAN", "program": "The DFT code, phono3py 4.13 and FourPhonon 1.3, with our own scripts for the force constants", "known_error": "Our test against measurement left out runs that failed such a check."}, "notes": ["Wavevectors q are in the reciprocal axes of the conventional cell.", "The remaining notes are on the crystal's structure and ground state.", "r²SCAN can choose the wrong magnetic order, or give one to a crystal that really has none."], "caution": "Some of these results are doubtful; see the notes after them.", "structure": {"cell": {"a": 4.96, "c": 13.51}, "sites": [["Li", "3a", 0, 0, 0], ["Rh", "3b", 0, 0, 0.5], ["F", "18f", 0.0154, 0.3741, 0.2472]], "relaxed_in": "r²SCAN", "starting_structure": "a measured one from the Crystallography Open Database"}, "values": {"conductivity_W_per_m_K": null}, "ground_state": {"method": "r²SCAN", "program": "dft", "energy_above_hull_meV_per_atom": 0, "magnetic_order": "antiferromagnetic"}, "notes_on_the_results": {"notes": ["Those differ slightly, which adds to the error of any difference between the runs, and can by itself fail a check.", "The conductivity isn't settled, since the fitted force constants miss the cubic forces by 30.3%, where the limit is 25%. That is a failure of the fit, which in a magnet or a metal can come of the electrons changing their state as the atoms move.", "The solution itself came to 1.65 W/(m K), as a mean over directions. That and the figures below may be far off, and count as no values. The force constants were fitted to the forces in 80 randomly displaced supercells, with Born charges found by perturbation theory with PBEsol+U, on the crystal as relaxed in that, with a U of 3.5 eV on Rh.", "By direction, the solution came to 1.50 W/(m K) in the plane of a and b, and 1.95 along c.", "The forces are those of the antiferromagnetic state that was calculated, at 0 K. Its spins then have less symmetry than the crystal, so the fit averages the force constants over their domains, and misses the harmonic forces by 5.5%. Heat that the spins carry is left out, and so is their scattering of phonons. That scattering would lower the lattice's part, above all where the spins are disordered. In our test at 300 K, MnF₂, MnO and MnTe, and NiO and Fe₂O₃ with a U, came out at 0.7 to 1.4 times their measured conductivities, but Cr₂O₃ at 3.4 times.", "The heat capacity is 2.82 MJ/(m³ K). In displacements as large as classical thermal motion's, the cubic forces are 18% of the harmonic ones. The strongest bonds set that figure, which says little of a loosely held atom. Over all the modes, most of which carry little heat, the phonons' widths are on average 6.8% of their frequencies. Four-phonon collisions make 18% of the scattering of those that carry the heat.", "Half of the heat is carried by phonons below 58 cm⁻¹, and nine tenths below 256, in a spectrum that reaches 708 and whose widest gap runs from 517 to 600. Half is carried by free paths of over 6.3 nm, in modes that hold 2.4% of the heat capacity. Half is carried by phonons that are faster than 1.9 km/s, and half by those that live longer than 3.1 ps. These medians follow whichever modes still carry the heat, so more scattering can raise them.", "By frequency, in steps of 50 cm⁻¹ from zero, the shares of the heat are 41, 42, 4, 0, 4, 2, 1, 0, 0 and 3%, with 4% above 500. By branch, counted from the lowest at each wavevector, the first 6 carry 33, 25, 24, 1, 1 and 3%, and the other 18 together 14%.", "These are the 8 modes with the largest shares of the heat on this mesh of 1,089 wavevectors, each with its number of equivalent wavevectors, its frequency, speed and lifetime, and their joint share: branch 3 at q = (1/11, 0, 0), ×6, 24 cm⁻¹, 3.6 km/s, 7.4 ps, 2.7%; branch 2 at q = (1/11, 0, 0), ×6, 16 cm⁻¹, 2.7 km/s, 12 ps, 2.6%; branch 1 at q = (0, 1/11, 1/3), ×6, 21 cm⁻¹, 2.2 km/s, 18 ps, 2.5%; branch 1 at q = (1/11, 0, 0), ×6, 15 cm⁻¹, 2.3 km/s, 13 ps, 2.0%; branch 1 at q = (1/11, 0, 1/3), ×6, 22 cm⁻¹, 1.9 km/s, 18 ps, 1.9%; branch 3 at q = (0, 0, 1/3), ×2, 32 cm⁻¹, 3.9 km/s, 9.8 ps, 1.9%; branch 3 at q = (1/11, 0, 1/3), ×6, 40 cm⁻¹, 3.5 km/s, 4.6 ps, 1.7%; branch 2 at q = (0, 1/11, 1/3), ×6, 24 cm⁻¹, 2.4 km/s, 7.8 ps, 1.3%. The modes nearest Γ also stand for the longer waves that the mesh misses, so their shares, and those of the lowest frequencies, depend on the mesh. The four-phonon rates are sampled at random, so the lifetime and share of a mode that is scattered mostly that way can be far off.", "It would be 24% higher without four-phonon scattering, the same with one isotope of each element, and the same by relaxation times, which treat every collision as resisting the flow. Tunnelling between modes gives 18% of it, or 0.30 W/(m K), which is left out of the shares of the heat above. Our own correction for the longest sound waves, which phono3py's mesh samples poorly, gives 7% of the conductivity. In grains of 100 nm, whose walls scatter every phonon, it is 1.52 W/(m K), or 92% as much. That includes 0.30 W/(m K) of tunnelling, which was calculated again with the walls' scattering added to the modes' widths. Of the heat in those grains, tunnelling aside, half is carried below 61 cm⁻¹ and nine tenths below 280, and the lowest three branches carry 80%. With tunnelling, the conductivity within such a grain is 1.40 W/(m K) along a, 1.40 along b and 1.76 along c. Tunnelling isn't calculated again for the mean values without four-phonon scattering and with one isotope of each element, but is held at 0.30 W/(m K).", "By the fitted force constants, the lowest optical mode at Γ is 110 cm⁻¹, with 100% of its kinetic energy on F; and the lowest mode of the waves that double the cell, at q = (0, 1/2, 1), is 65 cm⁻¹, moving the atoms mostly perpendicular to c, with 50% of its kinetic energy on Rh and 47% on F. A mode can be low because its atoms are heavy, so these shares needn't show which atom is held most loosely.", "At 300 K its phonons are strongly damped. Heat then also shifts their frequencies, which is left out, and can change the value by a third or more.", "A separate calculation of its harmonic spectrum, by frozen waves, found no imaginary mode at its own wavevectors.", "The remaining notes are on the crystal's structure and ground state.", "In its magnetic order, a distortion strains the crystal by up to 0.8% and shifts atoms by up to 0.02 Å, which is averaged out in the structure that is given.", "Without a U, the gap in r²SCAN of a compound with moments on an open d shell can be several times too narrow.", "The ground state leaves out spin–orbit coupling, which is strong on Rh, and can change or remove the moments, and with them the order and any gap."]}, "run_times": {"this_property": ["Drawing of randomly displaced supercells: 2 s on 4 vCPUs (AMD EPYC).", "r²SCAN single point, 2 runs (spin-polarised): 13 min (64 atoms, 24 k-points) and 14 min (80 atoms, 3×3×3 k-mesh) on 32 vCPUs.", "r²SCAN single point, 5 runs (spin-polarised): from 3.2 min (48 atoms, 36 k-points) to 29 min (80 atoms, 48 k-points) on 16 vCPUs (AMD EPYC), summing to 57 min.", "r²SCAN single point, 81 runs (spin-polarised): from 55 s (48 atoms, 30 k-points) to 5.7 min (48 atoms, 80 k-points) on 16 vCPUs (AMD EPYC), summing to 3.6 h.", "r²SCAN single point, with its SCF unconverged (64 atoms, 24 k-points, spin-polarised): 9.5 min on 16 vCPUs (AMD EPYC).", "PBEsol+U single point, 4 runs (16 atoms, spin-polarised): from 10 s (24 k-points, light settings) to 23 s (60 k-points) on 4 vCPUs (AMD EPYC), summing to 62 s.", "PBEsol+U single point (16 atoms, 192 k-points, spin-polarised): 14 s on 16 vCPUs (AMD EPYC).", "PBEsol+U search for the lowest filling of the orbitals, 2 runs (16 atoms, 18 k-points, spin-polarised, light settings): 5 to 43 s each on 4 vCPUs (AMD EPYC).", "PBEsol+U relaxation (16 atoms, 96 k-points, spin-polarised, 8 steps): 20 s on 16 vCPUs (AMD EPYC).", "PBEsol+U single point with band energies, 2 runs (16 atoms, 192 k-points, spin-polarised): 20 s (bands at 52 k-points) and 22 s (bands at 305 k-points) on 16 vCPUs (AMD EPYC).", "PBEsol+U DFPT permittivity and Born charges with their ground state (16 atoms, 192 k-points, further k-points of its own for the field's response, spin-polarised): 3.8 min on 16 vCPUs (AMD EPYC).", "phono3py and FourPhonon, phonon Boltzmann transport with three-phonon scattering and randomly sampled four-phonon processes, after a fit of force constants to given forces (8 atoms, 1,089 three-phonon q-points): 4.6 min on 16 vCPUs (AMD EPYC).", "Together these used 92 vCPU-hours."]}}